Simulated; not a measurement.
{"formula": "CrRh3S4", "space_group": "P-43m", "property": "orbital make-up of the electronic states", "method": {"name": "r²SCAN, with Löwdin's projections of the states", "program": "our DFT code", "known_error": "In our tests on 61 crystals, our DFT code and VASP agreed within 0.05 eV on a centre and 1 point on a share nine times in ten, but another choice of orbitals often changes a share by 10 to 60% of itself, and typically moves a centre by 0.1 eV, or by 0.3 for an early metal's d and 0.7 for a metal's p."}, "notes": ["Our DFT code projects the states on free atoms' orbitals, made orthogonal by Löwdin's method, and our own script averages over energy, so counts and shares are approximate.", "A shell's centre is the mean energy of the middle 80% of its filled states, over all its element's atoms, and its marks are the means around their 10% and 90% points. Its count includes its share of the bonds, so a formally empty shell has one too.", "Energies are from the Fermi level, and states are counted down to −12 eV, or −17 for Cr 3d and S 3p. A shell may have gaps between its marks, so its centre is a mean and needn't be a level. Weight in a distant band can pull a mark far out, and the centre too.", "Densities of states are of both spins, and are converged to about 5%, except beside narrow peaks and in dips. Those at the Fermi level are averaged over about 0.1 eV, so beside a steep edge they take in its tail.", "The rest of the states lies in shells that aren't named, such as most elements' outer s, or in no orbital, as between the atoms. Most metals' empty p shells aren't projected on, so their neighbours' counts and shares take in part of that weight."], "structure": {"cell": {"a": 5.436}, "sites": [["Cr", "1a", 0, 0, 0], ["Rh", "3d", 0.5, 0, 0], ["S", "4e", 0.231, 0.231, 0.231]], "relaxed_in": "r²SCAN", "starting_structure": "a calculated one from the Alexandria database"}, "values": {"filled_shells": {"Cr 3d": {"electrons_per_atom": 5.4, "centre_eV": -3.02, "lower_mark_eV": -7.4, "upper_mark_eV": -0.9}, "Rh 4d": {"electrons_per_atom": 8.1, "centre_eV": -3.11, "lower_mark_eV": -6.2, "upper_mark_eV": -1.0}, "S 3p": {"electrons_per_atom": 4.2, "centre_eV": -5.48, "lower_mark_eV": -6.7, "upper_mark_eV": -2.3}}, "states_at_the_fermi_level_per_eV_per_atom": 0.58, "mean_states_per_eV_per_atom_in_ranges_from_the_fermi_level": {"−1.5 to 0 eV": 0.6, "−0.3 to 0 eV": 0.39, "0 to 0.3 eV": 1.03, "0 to 1.5 eV": 0.67}, "shares_at_the_fermi_level_percent": {"Rh 4d": 45, "S 3p": 30, "Cr 3d": 19, "the rest": 5}, "states_at_the_fermi_level_per_eV_per_atom_of_its_element": {"Cr 3d": 0.88, "Rh 4d": 0.7, "S 3p": 0.35}}, "ground_state": {"method": "r²SCAN", "program": "our DFT code", "energy_above_hull_meV_per_atom": 205, "magnetic_order": "none"}, "notes_on_the_results": {"notes": ["Within 1.5 eV of the Fermi level the density of states, per eV and atom and averaged over about 0.1 eV, is highest (1.46) at +1.30 eV. Within 1.5 eV of the Fermi level it is lowest (0.18) at +1.05 eV."]}, "run_times": {"this_property": ["Our DFT code, r²SCAN single point with density of states (8 atoms, 7×7×7 k-mesh, 12×12×12 k-mesh for the density of states): 35 s on 4 vCPUs (AMD EPYC)."]}}